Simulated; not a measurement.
{"formula": "BaTiTe3", "space_group": "C222_1", "property": "plasma frequency and Fermi velocity", "method": {"name": "r²SCAN+rVV10", "program": "The DFT code and BoltzTraP2 26.3.1", "known_error": "In our tests on 28 metals, its plasma frequencies missed the measured ones by 13% in the median and were mostly too high, most of all in the magnets Fe and FeSn, at 1.7 and 2.6 times the measured."}, "notes": ["BoltzTraP2 interpolated the bands from 2024 irreducible k-points. The sums over the Fermi surface are at 300 K, without spin–orbit coupling. The plasma frequency is Drude's, unscreened. All electrons are taken to have one mean free path λ, which isn't calculated. Correlations that make electrons heavier are left out."], "structure": {"cell": {"a": 7.587, "b": 13.183, "c": 6.357}, "sites": [["Ba", "4b", 0, 0.1727, 0.25], ["Ti", "4a", 0.5424, 0, 0], ["Te", "4b", 0, 0.6704, 0.25], ["Te", "8c", 0.2402, 0.0837, 0.7745]], "relaxed_in": "r²SCAN+rVV10", "starting_structure": "a calculated one from the Alexandria database"}, "values": {"plasma_frequency_eV": 1.51, "rms_fermi_velocity_1e5_m_per_s": 4.18, "resistivity_times_mean_free_path_1e-16_ohm_m2": 94.3, "lowest_plasma_frequency_eV": 1.02, "highest_plasma_frequency_eV": 2.18, "resistivity_times_mean_free_path_along_best_axis_1e-16_ohm_m2": 45.9, "resistivity_times_mean_free_path_along_worst_axis_1e-16_ohm_m2": 200}, "ground_state": {"method": "r²SCAN+rVV10", "program": "dft", "energy_above_hull_meV_per_atom": 57, "magnetic_order": "none"}, "notes_on_the_results": {"notes": ["The plasma frequency is 2.18 eV along c, 1.03 along b and 1.02 along a, with a root mean square of 1.51. On their own k-mesh, these sums have 0.16 states per eV and atom at the Fermi level.", "The resistivity times λ is 45.9 × 10⁻¹⁶ Ω m² along c, 199 along b and 200 along a, with a harmonic mean of 94.3."]}, "run_times": {"this_property": ["r²SCAN+rVV10 single point with band energies, 10 runs (10 atoms, 144 k-points): from 21 s (bands at 52 k-points) to 3.2 min (bands at 1,012 k-points) on 16 vCPUs (Intel Xeon), summing to 13 min.", "BoltzTraP2, band interpolation and Boltzmann transport, 5 runs (10 atoms, 5 bands): from 2 s (52 irreducible k-points) to 22 s (2,024 irreducible k-points) on 4 vCPUs (AMD EPYC), summing to 36 s.", "Together these used 3.4 vCPU-hours."]}}